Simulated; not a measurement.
{"formula": "Y2MgSe4", "space_group": "Fd-3m", "property": "point defect", "of": {"defect": "interstitial Mg"}, "method": {"name": "HSE06 supercell at one k-point, with the atoms held where r²SCAN+rVV10 left them after a search in PBEsol, and corrected for its size", "program": "VASP 6.6.1, with our DFT code for the band gap and the permittivities, and pydefect 0.10.1 for the correction", "known_error": "This sort of defect wasn't checked systematically, but donors' levels deeper than 0.1 eV were 0.3 eV from measured ones on average, and anion vacancies' 0.5 eV."}, "notes": ["Charges from +2 to 0 were calculated, in a supercell of 56 atoms whose images lie 11.6 Å apart. There, at one mean-value k-point, away from Γ, VASP relaxed nine defect structures with PBEsol, and then, with r²SCAN+rVV10, the best at each charge that the defect held. A relaxation stops, often at its first step in the second functional, once it is predicted to gain under 4 meV more in the first or 8 meV in the second, and that gain is counted. One that runs out of steps may have up to 50 meV left. The size correction (after Kumagai and Oba) uses a static permittivity of 12.1.", "Only its likeliest places were calculated, so a lower one may have been missed. Only the nearest neighbours are listed, so longer bonds may be left out.", "A shallow level's depth isn't the hybrid's own, since the model takes its mass and permittivity from the study in r²SCAN.", "The remaining notes are on the crystal's structure and ground state.", "The gap in r²SCAN+rVV10 is typically 20 to 30% too narrow, by our tests."], "caution": "Some of these results are doubtful; see the notes after them.", "values": {"host_band_gap_eV": 2.17, "stable_charges": [2, 1, 0], "further_charges_may_be_stable": true, "transition_levels": [{"charges": "+2/+1", "above_valence_band_eV": 2.03, "below_conduction_band_eV": 0.14, "kind": "shallow donor"}, {"charges": "+1/0", "above_valence_band_eV": 2.13, "below_conduction_band_eV": 0.04, "kind": "shallow donor"}]}, "structure": {"origin_choice": 2, "cell": {"a": 11.588}, "sites": [["Y", "16c", 0, 0, 0], ["Mg", "8b", 0.375, 0.375, 0.375], ["Se", "32e", 0.2459, 0.2459, 0.2459]], "relaxed_in": "r²SCAN+rVV10", "starting_structure": "a calculated one from the Materials Project"}, "ground_state": {"method": "r²SCAN+rVV10", "program": "our DFT code", "energy_above_hull_meV_per_atom": 7, "magnetic_order": "none"}, "notes_on_the_results": {"notes": ["VASP then ran HSE06 on three of the defect's structures and on the perfect cell, with the atoms held. Those are the states that were stable in r²SCAN or might become so, and the hybrid hasn't tested any other charge. The valence-band top is the perfect cell's highest level, moved by r²SCAN's step from its k-point to the true top, and the gap of 2.2 eV is HSE06's by our DFT code.", "As the Fermi level rises through the gap, the defect's charge goes from +2 to +1, then 0. (+2/+1) is shallow: no deeper state of its electron was found, and a hydrogen-like model with a calculated band mass of 0.39 free-electron masses binds it by roughly 0.14 eV. (+1/0) is shallow: no deeper state of its electron was found, and a hydrogen-like model with a calculated band mass of 0.39 free-electron masses binds it by roughly 0.036 eV. No negative state was found to be stable in the gap.", "Counting from the valence-band top, the study from r²SCAN+rVV10's energies, in the same gap, has (+2/+1) shallow, about 0.14 eV from the conduction-band bottom by a hydrogen-like model; (+1/0) shallow, about 0.036 eV from the conduction-band bottom by a hydrogen-like model.", "At a charge of +2, it has 6 Se at 2.61 to 3.16 Å, and one Mg atom has moved 2.1 Å away from it.", "No run was made at a negative charge, since the search stops where PBEsol shows no level of the defect's own for more electrons, so such a state isn't ruled out."]}, "run_times": {"this_property": ["Our DFT code, r²SCAN single point, 2 runs (14 atoms): 11 s (3×3×3 k-mesh) and 12 s (5×5×5 k-mesh) on 4 vCPUs (AMD EPYC).", "Our DFT code, r²SCAN single point with band energies, 3 runs (14 atoms): from 8 s (3×3×3 k-mesh, bands at 2 k-points) to 14 s (3×3×3 k-mesh, bands at 22 k-points) on 4 vCPUs (AMD EPYC), summing to 35 s.", "Our DFT code, HSE06 single point (14 atoms, 3×3×3 k-mesh): 29 s on 16 vCPUs (AMD EPYC).", "Our DFT code, r²SCAN DFPT Γ-point phonons, permittivity and Born charges with their ground state (14 atoms, 4×4×4 k-mesh, further k-points of its own for the field's response): 64 s on 16 vCPUs (AMD EPYC).", "pydefect, finite-size charge corrections, 10 runs: 2 to 3 s each on 4 vCPUs, summing to 21 s.", "Its runs, timed or not, include those on the perfect crystal, and the semilocal search for the defect's structures."]}}